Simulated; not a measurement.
{"material": "amorphous Mo₇₉W₂₁", "nominal_atomic_percent": {"Mo": 79.0, "W": 21.0}, "how_its_cells_were_made": "The learned potential PET-MAD-S 1.6 cooled 6 melts of about 100 atoms (starting temperature 2300 to 2700 K) at 19 to 64 K/ps, with its pressure corrected to DFT's, to 45% of their starting temperature, and then to 300 K in a few ps. VASP, in r²SCAN at one k-point, without spin, then relaxed each glass's atoms and volume at 0 K. So fast a quench leaves more disorder than a real glass has, and the composition may really crystallise or unmix.", "cell": "Number 4 of 5. One cell's values scatter about the glass's.", "atoms_in_the_cell": {"Mo": 79, "W": 21}, "structure": {"method": "A learned potential's quench, relaxed in r²SCAN by VASP.", "cubic_cell_side_angstrom": 11.733, "positions_angstrom": {"Mo": [[0.53, 9.04, 7.45], [2.64, 0.03, 0.29], [11.25, 7.23, 9.36], [6.83, 10.26, 11.59], [0.31, 4.51, 9.08], [3.8, 8.82, 3.76], [2.08, 6.74, 8.62], [4.51, 6.45, 7.38], [9.85, 3.23, 10.24], [8.72, 7.77, 0.97], [10.77, 9.71, 9.78], [7.04, 10.61, 6.99], [0.24, 3.95, 0.3], [3.89, 1.14, 2.85], [3.86, 7.41, 10.28], [2.51, 8.97, 0.82], [5.59, 3.17, 10.68], [1.18, 0.9, 4.31], [9.38, 10.56, 0.41], [1.83, 10.73, 2.63], [7.46, 4.53, 3.95], [10.48, 1.59, 5.47], [3.99, 11.68, 7.78], [8.91, 6.96, 3.37], [11.17, 6.07, 2.17], [1.43, 9.66, 4.88], [0.61, 3.2, 6.08], [4.75, 10.4, 1.74], [7.45, 3.31, 8.93], [10.71, 10.43, 5.02], [3.39, 2.86, 0.77], [1.5, 6.37, 11.46], [1.56, 9.06, 10.12], [0.14, 11.04, 0.44], [3.32, 1.9, 5.85], [8.27, 10.49, 9.33], [6.83, 4.92, 6.97], [7.92, 1.28, 11.02], [11.12, 9.09, 2.63], [8.23, 7.92, 10.14], [6.06, 1.91, 4.1], [10.41, 0.44, 10.14], [4.17, 10.3, 10.57], [3.14, 9.21, 7.89], [10.28, 5.82, 11.23], [4.96, 3.97, 5.53], [9.72, 8.46, 7.32], [11.58, 6.01, 6.96], [10.16, 4.6, 4.58], [10.34, 11.05, 7.48], [3.57, 6.1, 4.42], [11.54, 3.22, 3.08], [2.15, 7.44, 5.91], [6.56, 3.05, 1.51], [8.87, 2.4, 3.24], [6.16, 10.88, 4.18], [9.82, 3.87, 7.34], [8.41, 0.22, 4.99], [5.15, 8.7, 5.99], [11.3, 8.24, 0.21], [6.8, 6.03, 1.95], [0.99, 5.41, 4.45], [6.42, 8.55, 2.94], [6.02, 7.81, 0.0], [2.86, 4.45, 10.13], [8.61, 9.93, 2.83], [9.23, 4.44, 1.54], [1.48, 11.51, 9.3], [4.86, 4.44, 2.89], [7.93, 2.88, 5.84], [5.64, 9.12, 8.99], [4.75, 3.32, 8.12], [6.19, 6.66, 4.83], [11.28, 1.8, 8.15], [1.48, 7.55, 2.85], [8.16, 8.91, 5.18], [7.6, 5.07, 11.26], [1.3, 0.02, 6.69], [0.89, 1.95, 10.71]], "W": [[3.74, 11.24, 4.97], [6.0, 5.88, 9.44], [2.55, 4.69, 6.8], [2.12, 2.35, 8.21], [6.14, 0.51, 9.35], [8.65, 1.26, 7.94], [7.18, 7.71, 7.53], [3.67, 1.47, 10.05], [10.1, 1.76, 0.8], [7.48, 0.47, 2.03], [8.84, 6.23, 5.97], [4.73, 5.21, 0.23], [5.3, 0.83, 0.36], [1.19, 1.65, 1.72], [2.62, 3.32, 3.81], [5.98, 1.29, 6.71], [4.11, 7.12, 1.79], [10.55, 0.25, 2.8], [11.11, 7.59, 4.91], [2.2, 4.99, 1.85], [9.0, 5.82, 8.77]]}}, "density": {"method": "The volume that VASP's r²SCAN gave after the learned potential's quench.", "known_error": "Against 31 measured amorphous metals it was 3% high on average, and its root-mean-square error in a change was 9%.", "g_per_cm3": 11.8}, "resistivity": {"method": "Calculated by the Kubo–Greenwood formula, in r²SCAN without spin, by our plane-wave PAW DFT code, at 500 eV on a shifted 3×3×3 mesh. The formula's delta function is broadened to a half-width of 0.1 eV at 1/e of its height. The conductivity is averaged over the axes. The structure is VASP's relaxed one, with no thermal motion, so the temperature enters only by the Fermi function. Spin–orbit coupling, localisation beyond the cell, and a real sample's impurities, voids and surfaces are left out.", "known_error": "It narrowly missed our bar on 93 measured amorphous metals with under 40% of Mn, Fe and Co. It was about 10% low on average, and the root-mean-square error of the logarithm was 26% (32% among films), against 53% for one constant. By a split made afterwards, the 71 that are based on transition metals give 21% against 28%, with 83% of clearly different pairs in the right order, where our bar is 85%. All ten that measure over 300 µΩ cm came out at 0.4 to 0.7 of that. Only one of the 93 held nitrogen, and none was a boride or phosphide of an early transition metal.", "cautions": ["Some of these results are doubtful; see the notes after them."], "at_300_k_microohm_cm": 97.4, "at_other_broadenings_microohm_cm": {"0.05 eV": 99.0, "0.2 eV": 98.5, "0.4 eV": 99.4}, "notes_on_the_results": {"cautions": ["In this cell, Bragg reflections are stronger than in most of our glasses, and such partial order can lower the resistivity.", "Among the 16 checked alloys that were calculated at under 100 µΩ cm, one constant did nearly as well as this method (27% against 24%), and so good a conductor can need a larger cell."]}}, "density_of_states": {"method": "Our sums over the same levels, in r²SCAN without spin, by our plane-wave PAW DFT code, each broadened by exp(−x²/s²) with s = 0.15 eV, and counting both spins.", "known_error": "It wasn't checked against measurements. A measured Sommerfeld coefficient is larger than the bare one, by the electrons' coupling to vibrations and spins.", "at_the_fermi_level_per_ev_and_atom": 0.82}, "run_times": ["r²SCAN ground state and Kubo–Greenwood sums in our DFT code (100 atoms): 321 s on 16 vCPUs (AMD EPYC)."]}